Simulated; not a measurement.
{"formula": "Cs2AgAsI6", "space_group": "Fm-3m", "property": "effective masses", "method": {"name": "r²SCAN+rVV10 without spin–orbit coupling or phonons, as the bare bands' conductivity masses, averaged over each edge's carriers at 300 K", "program": "The DFT code and BoltzTraP2 26.3.1", "known_error": "In our tests against HSE06 with spin–orbit coupling, r²SCAN's mean masses were 8% off for the electrons of 12 semiconductors and 13% off for the holes of nine, which were mostly too light."}, "notes": ["The distance to the next band is the least at one k-point, among the states within 0.1 eV of the edge.", "Spin–orbit coupling on its heavy atoms can change the masses markedly.", "The remaining notes are on the crystal's structure and ground state.", "r²SCAN+rVV10 puts Cu's and Ag's filled d levels too high, so such a compound's gap is typically 1 to 2 eV too narrow, and can close."], "values": {"electron_mass_mₑ": 0.19, "electron_density_of_states_mass_mₑ": 0.47, "effective_density_of_conduction_states_at_300_K_per_cm3": 8e+18, "conduction_bottom_at": "L", "distance_to_the_next_conduction_band_eV": 2.47, "hole_mass_mₑ": 0.34, "hole_density_of_states_mass_mₑ": 0.99, "effective_density_of_valence_states_at_300_K_per_cm3": 2.5e+19, "valence_top_at": "X", "distance_to_the_next_valence_band_eV": 0.42}, "structure": {"cell": {"a": 11.635}, "sites": [["Cs", "8c", 0.25, 0.25, 0.25], ["Ag", "4a", 0, 0, 0], ["As", "4b", 0.5, 0.5, 0.5], ["I", "24e", 0.2536, 0, 0]], "relaxed_in": "r²SCAN+rVV10", "starting_structure": "a calculated one from the Alexandria database"}, "ground_state": {"method": "r²SCAN+rVV10", "program": "dft", "energy_above_hull_meV_per_atom": 18, "magnetic_order": "none"}, "run_times": {"this_property": ["r²SCAN+rVV10 single point with band energies (10 atoms, 4×4×4 k-mesh, bands at 10 k-points): 16 s on 4 vCPUs (Intel Xeon).", "r²SCAN+rVV10 single point with band energies, 5 runs (10 atoms, 4×4×4 k-mesh): from 10 s (bands at 77 k-points) to 45 s (bands at 320 k-points) on 16 vCPUs (Intel Xeon), summing to 2.3 min.", "BoltzTraP2, band interpolation and Boltzmann transport (10 atoms, 2 bands, 392 irreducible k-points): 5 s on 4 vCPUs (AMD EPYC).", "Together these used 38 vCPU-minutes."]}}